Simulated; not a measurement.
{"formula": "ZrMn5Al", "space_group": "Pnma", "property": "electric field gradients and quadrupole couplings", "method": {"name": "r²SCAN", "program": "dft", "known_error": "In our tests on 74 crystals, none a known magnet or with a U, 83 quadrupole couplings lay typically 10% from the measured ones, but small ones can be far off, and in four salts with nearly degenerate d orbitals Fe's Mössbauer splittings were mostly 1.6 to 3 times too large."}, "notes": ["The gradients are for atoms at rest. Vzz is the tensor's principal value of largest size. A coupling is the size of eQVzz/h, for the isotope's tabulated quadrupole moment Q (Stone, IAEA, INDC(NDS)-0833, 2021). A site's number counts its element's sites in the structure's order.", "The gradients are those of the magnetic state, whose order, uneven filling of the orbitals or slight distortion can give a site a gradient or an asymmetry that the structure's symmetry forbids. Where it makes a site's atoms differ, the largest is given. An NQR line leaves out the hyperfine field of that order, which would split it.", "The remaining notes are on the crystal's structure and ground state.", "A non-collinear magnetic order, of which none was calculated, may be lower.", "r²SCAN can give a metal moments that are too large, or that the real one lacks, and can choose the wrong order.", "r²SCAN's large moments on Mn made several metals' volumes over 5% too large in our tests."], "caution": "The crystal's structure or ground state is in some doubt; see the notes after the results.", "values": {"sites": {"Zr": {"Vzz_1e21_V_per_m2": -3.79, "asymmetry": 0.5, "isotope": "91Zr", "quadrupole_coupling_size_MHz": 16.1, "highest_NQR_line_MHz": 4.63}, "Mn1": {"Vzz_1e21_V_per_m2": -2.51, "asymmetry": 0.74, "isotope": "55Mn", "quadrupole_coupling_size_MHz": 20.0, "highest_NQR_line_MHz": 5.53}, "Mn2": {"Vzz_1e21_V_per_m2": -3.82, "asymmetry": 0.19, "isotope": "55Mn", "quadrupole_coupling_size_MHz": 30.5, "highest_NQR_line_MHz": 9.08}, "Mn3": {"Vzz_1e21_V_per_m2": -2.76, "asymmetry": 0.14, "isotope": "55Mn", "quadrupole_coupling_size_MHz": 22.1, "highest_NQR_line_MHz": 6.59}, "Mn4": {"Vzz_1e21_V_per_m2": -4.86, "asymmetry": 0.61, "isotope": "55Mn", "quadrupole_coupling_size_MHz": 38.7, "highest_NQR_line_MHz": 10.9}, "Al": {"Vzz_1e21_V_per_m2": 0.97, "asymmetry": 0.59, "Vzz_axis": "along b", "isotope": "27Al", "quadrupole_coupling_size_MHz": 3.44, "highest_NQR_line_MHz": 0.974}}}, "structure": {"cell": {"a": 8.005, "b": 5.003, "c": 10.467}, "sites": [["Zr", "4c", 0.2377, 0.25, 0.076], ["Mn", "4c", 0.0949, 0.25, 0.5145], ["Mn", "4c", 0.1931, 0.25, 0.7549], ["Mn", "4c", 0.4492, 0.25, 0.5915], ["Mn", "8d", 0.0628, 0.0046, 0.3157], ["Al", "4c", 0.3665, 0.25, 0.3511]], "relaxed_in": "r²SCAN", "starting_structure": "a calculated one from the Alexandria database"}, "ground_state": {"method": "r²SCAN", "program": "dft", "energy_above_hull_meV_per_atom": 83, "magnetic_order": "ferrimagnetic"}, "notes_on_the_results": {"notes": ["By Löwdin's projections, Al's p orbital along the axis of Vzz holds 0.96 electrons, and the two across it 0.99 each on average. These counts move charge from anions to cations, so they compare only between sites with like neighbours, and to about 0.03 electron. In our tests an imbalance of under 0.2 electron followed the gradient poorly.", "At Zr, Mn1, Mn2, Mn3 and Mn4, a coarser mesh of k-points may change the gradient by up to a quarter, or by 0.04 × 10²¹ V/m² where it is small.", "The remaining notes are on the crystal's structure and ground state.", "Against the structure on which the magnetic orders were first compared, the lowest one's relaxation strains the crystal by up to 1.5% and shifts atoms by up to 0.15 Å."]}, "run_times": {"this_property": ["r²SCAN single point with electric field gradients, 2 runs (28 atoms, spin-polarised): 36 s (120 k-points) and 52 s (240 k-points) on 16 vCPUs (AMD EPYC).", "r²SCAN single point (28 atoms, 216 k-points, spin-polarised): 71 s on 16 vCPUs (AMD EPYC).", "Together these used 42 vCPU-minutes."]}}